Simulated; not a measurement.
{"formula": "Li2ZnGe", "space_group": "F-43m", "property": "relaxed structure and ground state", "method": {"name": "rev-vdW-DF2", "program": "VASP 6.6.1", "in_general": "The crystal is relaxed with density functional theory in VASP, a plane-wave PAW code, using rev-vdW-DF2, a nonlocal van der Waals functional, with spin. DFT starts from a learned potential's guess (PET-MAD or PET-OMat) where that lies near the starting structure, and from the starting structure too where the guess goes far. A few collinear magnetic orders are tried wherever a moment survives, and the relaxation keeps the starting symmetry unless such an order lowers it. All this is at 0 K, for perfectly ordered crystals, without zero-point energy, spin–orbit coupling or a Hubbard U. VASP gives the energies, forces and stresses, and our own optimiser moves the atoms and the cell, with the stress corrected for the finite cutoff."}, "structure": {"cell": {"a": 6.129}, "sites": [["Li", "4a", 0, 0, 0], ["Li", "4c", 0.25, 0.25, 0.25], ["Zn", "4b", 0.5, 0.5, 0.5], ["Ge", "4d", 0.75, 0.75, 0.75]], "relaxed_in": "rev-vdW-DF2", "starting_structure": "a measured one from the Crystallography Open Database", "before_relaxation": {"space_group": "F-43m", "cell": {"a": 6.114}, "sites": [["Li", "4a", 0, 0, 0], ["Li", "4c", 0.25, 0.25, 0.25], ["Zn", "4b", 0.5, 0.5, 0.5], ["Ge", "4d", 0.75, 0.75, 0.75]]}}, "values": {"volume_Å3_per_atom": 14.39, "density_g_per_cm3": 4.38, "formation_energy_eV_per_atom": -0.343, "band_gap_eV": 0.0, "magnetic_order": "none"}, "measured": ["Measured at an unlisted temperature: a = 6.114 Å (Solid State Sciences 8, 208, 2006; COD 1528672). The relaxed volume is 0.7% larger."], "notes_on_the_results": {"notes": ["Relaxed Li₂ZnGe: space group F-43m, 4 atoms in the primitive cell, 14.39 Å³ per atom, 4.38 g/cm³", "Neighbours: Li1 has 4 Li at 2.65 Å, 4 Ge at 2.65 Å and 6 Zn at 3.06 Å. Li2 has 4 Zn at 2.65 Å, 4 Li at 2.65 Å and 6 Ge at 3.06 Å. Zn has 10 Li (4 at 2.65 and 6 at 3.06 Å) and 4 Ge at 2.65 Å. Ge has 10 Li (4 at 2.65 and 6 at 3.06 Å) and 4 Zn at 2.65 Å.", "Formation energy: −0.343 eV per atom, from bcc Li (space group Im-3m), hcp Zn (space group P6_3/mmc) and Ge (space group Fd-3m).", "Magnetism: no moments survive from a start with parallel spins.", "Band gap (rev-vdW-DF2): none, or under 0.05 eV, as the valence and conduction bands touch or nearly do. They are at most 0.04 eV apart, and the search goes no further. The density of states at the Fermi level, averaged over about 0.1 eV, is under 0.02 per eV per atom."]}, "run_times": {"this_calculation": ["VASP, rev-vdW-DF2 single point, 2 runs (4 atoms): 12 s (5×5×5 k-mesh, spin-polarised, light settings) and 19 s (8×8×8 k-mesh) on 16 vCPUs.", "The learned potential PET-OMat, finite-difference Hessian to precondition DFT's relaxation, 3 runs (4 atoms): 9 to 10 s each on 4 vCPUs (AMD EPYC), summing to 28 s.", "VASP, rev-vdW-DF2 relaxation, 3 runs (4 atoms, 3 steps): from 37 s (7×7×7 k-mesh) to 45 s (12×12×12 k-mesh) on 16 vCPUs, summing to 2.0 min.", "VASP, rev-vdW-DF2 single point with band energies (4 atoms, 9×9×9 k-mesh, bands at 325 k-points): 68 s on 16 vCPUs (AMD EPYC).", "Together these used 60 vCPU-minutes."]}}